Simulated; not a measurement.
{"formula": "Mg3TiRh4", "space_group": "R-3m", "property": "relaxed structure and formation energy", "method": {"name": "r²SCAN", "program": "dft", "known_error": "On alloys and other crystals with few anions or none in our tests, it missed measured formation enthalpies by 0.05 eV per atom and volumes by 1.5% on average. Its competing phases and elements may have used any of our builds. Put on one zero, their energies agreed within 0.13 meV per atom in nine of ten, but about one magnetic run in fifty ended in another state."}, "notes": ["A learned potential took the relaxation's first steps, and DFT finished it. No distortion of lower symmetry was looked for, except any that an order of spins or orbitals brings, so the crystal may be unstable against one.", "The hull is built from a list of measured and predicted phases of these elements, in the same method. Most of those were relaxed by a learned potential and then loosely by DFT, which in a few left the potential's cell as it was.", "In our tests the cohesive energies of 22 transition metals missed by 0.4 eV per atom on average, and a compound carries its elements' errors in proportion.", "The states at the Fermi level are averaged over about 0.1 eV.", "A label such as Mg1 counts that element's sites, in the structure's order.", "The formation energy is relative to hcp Mg, ω-Ti (lower in r²SCAN than its usual form) and fcc Rh."], "caution": "Some of these results are doubtful; see the notes after them.", "values": {"formation_energy_eV_per_atom": -0.686, "energy_above_hull_meV_per_atom": 3, "cohesive_energy_eV_per_atom": 4.63, "band_gap_eV": 0.0, "states_at_fermi_level_per_eV_per_atom": 0.41, "unenhanced_sommerfeld_coefficient_mJ_per_K2_per_mol_of_atoms": 0.97, "density_g_per_cm3": 7.56, "volume_Å3_per_atom": 14.62, "magnetic_order": "none", "dimensions_of_bonding": 3, "is_polar": false, "nearest_neighbours_Å": {"Ti–Rh": 2.57, "Mg–Rh": 2.63}, "neighbours": {"Mg1": "8 Rh at 2.70 Å and 6 Mg at 3.05 Å", "Mg2": "8 Rh at 2.63 to 2.71 Å, 3 Mg at 3.05 Å and 3 Ti at 3.11 Å", "Ti": "8 Rh (2 at 2.57 and 6 at 2.66 Å) and 6 Mg at 3.11 Å", "Rh1": "5 Mg (1 at 2.65, 1 at 2.70 and 3 at 2.71 Å), 3 Ti at 2.66 Å and 6 Rh (3 at 3.02 and 3 at 3.06 Å)", "Rh2": "1 Ti at 2.57 Å, 7 Mg (3 at 2.63, 1 at 2.69 and 3 at 2.70 Å) and 3 Rh at 3.06 Å"}, "lowest_mixture_of_other_formulas": [{"formula": "Mg2TiRh3", "space_group": "Cmmm", "share_of_atoms": 0.5, "formation_energy_eV_per_atom": -0.755, "structure_is_from": "Alexandria"}, {"formula": "Mg5TiRh6", "space_group": "Cmmm", "share_of_atoms": 0.5, "formation_energy_eV_per_atom": -0.624, "structure_is_from": "Alexandria"}], "energy_above_that_mixture_meV_per_atom": 3}, "structure": {"cell": {"a": 4.368, "c": 21.23}, "sites": [["Mg", "3a", 0, 0, 0], ["Mg", "6c", 0, 0, 0.2521], ["Ti", "3b", 0, 0, 0.5], ["Rh", "6c", 0, 0, 0.1273], ["Rh", "6c", 0, 0, 0.3788]], "relaxed_in": "r²SCAN", "before_relaxation": {"source": "a calculated one from the Alexandria database", "space_group": "R-3m", "cell": {"a": 4.401, "c": 21.448}, "sites": [["Mg", "3a", 0, 0, 0], ["Mg", "6c", 0, 0, 0.252], ["Ti", "3b", 0, 0, 0.5], ["Rh", "6c", 0, 0, 0.1275], ["Rh", "6c", 0, 0, 0.3787]]}}, "notes_on_the_results": {"notes": ["Another structure of this formula, one from OQMD in space group P4/mmm, lies 2 meV per atom below the crystal, which counts as a tie, and has nearly the same volume.", "No lower state came from starting with parallel spins."]}, "run_times": {"relaxation_and_ground_state": ["The learned potential PET-MAD, first guess at the structure, which DFT may not use (8 atoms): 14 s on 4 vCPUs (AMD EPYC).", "r²SCAN single point, 5 runs (8 atoms): from 6 s (256 k-points, light settings) to 13 s (864 k-points) on 4 vCPUs (AMD EPYC), summing to 46 s.", "r²SCAN relaxation (8 atoms, 392 k-points, 5 steps): 8 s on 16 vCPUs (AMD EPYC).", "r²SCAN single point with band energies (8 atoms, 392 k-points, bands at 213 k-points): 10 s on 16 vCPUs (AMD EPYC).", "Together these used 8.8 vCPU-minutes."]}}